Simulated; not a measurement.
{"formula": "MgZrPd2Bi2", "space_group": "I-42d", "property": "plasma frequency and Fermi velocity", "method": {"name": "r²SCAN", "program": "The DFT code and BoltzTraP2 26.3.1", "known_error": "In our tests on 28 metals, its plasma frequencies missed the measured ones by 13% in the median and were mostly too high, most of all in the magnets Fe and FeSn, at 1.7 and 2.6 times the measured."}, "caution": "Some of these results are doubtful; see the notes after them.", "structure": {"cell": {"a": 6.465, "c": 12.996}, "sites": [["Mg", "4a", 0, 0, 0], ["Zr", "4b", 0, 0, 0.5], ["Pd", "8d", 0.2623, 0.25, 0.125], ["Bi", "8c", 0, 0, 0.2454]], "relaxed_in": "r²SCAN", "starting_structure": "a calculated one from the Open Quantum Materials Database"}, "values": {"plasma_frequency_eV": null, "rms_fermi_velocity_1e5_m_per_s": null, "resistivity_times_mean_free_path_1e-16_ohm_m2": null}, "ground_state": {"method": "r²SCAN", "program": "dft", "energy_above_hull_meV_per_atom": 0, "magnetic_order": "none"}, "notes_on_the_results": {"notes": ["BoltzTraP2 interpolated the bands from 9866 irreducible k-points. The sums over the Fermi surface are at 300 K, without spin–orbit coupling. The plasma frequency is Drude's, unscreened. All electrons are taken to have one mean free path λ, which isn't calculated. Correlations that make electrons heavier are left out. The figures below failed a check, so they are only a guide, and aren't given as values.", "The plasma frequency is 0.19 eV in the ab plane and 0.23 along c, with a root mean square of 0.21. The root-mean-square velocity is 2.52 × 10⁵ m/s. On their own k-mesh, these sums have 0.006 states per eV and atom at the Fermi level.", "The resistivity times λ is 3600 × 10⁻¹⁶ Ω m² in the ab plane and 2300 along c, with a harmonic mean of 3000. A product of over 999 isn't given as a value, since it is only rough, and the k-mesh's noise can make it far too low.", "With under 0.02 states per eV and atom at the Fermi level the sums are unsure, since the k-meshes may miss or misjudge such small pockets of carriers. The valence and conduction bands overlap by next to nothing, if at all, so the number of carriers depends strongly on the temperature.", "A plasma frequency under 0.2 eV may be mostly the k-mesh's noise.", "The remaining notes are on the crystal's structure and ground state.", "The ground state's bands, in r²SCAN, touch or overlap only slightly, and that functional can close a real gap."]}, "run_times": {"this_property": ["r²SCAN single point with band energies (12 atoms, 75 k-points, bands at 30 k-points): 21 s on 4 vCPUs (AMD EPYC).", "r²SCAN single point with band energies, 23 runs (12 atoms, 75 k-points): from 16 s (bands at 84 k-points) to 2.1 min (bands at 1,173 k-points) on 16 vCPUs (AMD EPYC), summing to 27 min.", "BoltzTraP2, band interpolation and Boltzmann transport, 5 runs (12 atoms, 5 bands): from 4 s (30 irreducible k-points) to 15 s (1,221 irreducible k-points) on 4 vCPUs (Intel Xeon), summing to 33 s.", "BoltzTraP2, band interpolation and Boltzmann transport, 2 runs (12 atoms, 5 bands): 67 s (3,520 irreducible k-points) and 7.7 min (9,866 irreducible k-points) on 32 vCPUs (AMD EPYC).", "Together these used 12 vCPU-hours."]}}